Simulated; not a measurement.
{"formula": "Ta2Pd9Zn", "space_group": "P4/mmm", "property": "optical response and colour of a metal", "method": {"name": "r²SCAN", "program": "dft", "known_error": "In our tests on 21 metals, its reflectance near 633 nm missed the measured one by 4 percentage points in the median, but by 19 to 28 in copper, TiN and AuAl₂, and in an earlier test by 38 in VN."}, "notes": ["The spectrum is that of independent particles, without local fields or spin–orbit coupling. The free electrons' damping isn't calculated, but taken as 0.1 eV. The transitions between bands are smeared by 0.1 eV, and their lifetimes, which would smooth peaks and dips, are left out.", "A reflectance is a flat surface's at normal incidence, and the colour is that of its mirror reflection in daylight. They and ε are means over polarisations. The film is free-standing and has that mean ε, and the sunlight is AM1.5G. The sphere is far smaller than the wavelength, and a value for a range is a mean over photon energy. The dip is the lowest clear local minimum from 390 to 750 nm, and its place is only rough.", "The lowest plasmon is taken as the first energy at which ε₁ rises through zero with an ε₂ under 2, or under 5 if that zero is sharp. The strongest peak of energy loss can lie far higher. Over 8 eV ε₁ often grazes zero, so the plasmon can be many eV wide, and another zero could have counted. Its energy hasn't been tested against measurement."], "values": {"unscreened_plasma_energy_of_free_electrons_eV": 2.23, "least_unscreened_plasma_energy_over_polarisations_eV": 1.97, "polarisation_of_plasmon_and_onset": "across c", "lowest_plasmon_eV": 21.81, "interband_onset_eV": null, "reflectance_percent": {"450 nm": 61, "550 nm": 65, "633 nm": 61, "650 nm": 60}, "permittivity_at_633_nm": {"ε1": 14, "ε2": 40}, "dip_in_reflectance": {"wavelength_nm": 400, "reflectance_percent": 57}, "interband_ε2": {"0.5 eV": 14, "0.75 eV": 18, "1 eV": 25, "1.25 eV": 35, "1.5 eV": 45, "2 eV": 41, "3 eV": 22, "5 eV": 7.2}, "colour_CIELAB": {"L*": 84, "a*": -3, "b*": 3, "C*": 4}, "sunlight_absorbed_by_an_opaque_piece_percent": 40, "daylight_through_a_10_nm_film_percent": 10, "width_of_hyperbolic_range_eV": 0.0, "absorption_of_a_small_sphere_in_water_um2_per_um3": {"400 to 700 nm": 8.5, "700 to 1350 nm": 2.1}, "mean_interband_ε2_from_800_to_2500_nm": 28}, "structure": {"cell": {"a": 3.918, "c": 11.722}, "sites": [["Ta", "2g", 0, 0, 0.3243], ["Pd", "1c", 0.5, 0.5, 0], ["Pd", "2e", 0, 0.5, 0.5], ["Pd", "2h", 0.5, 0.5, 0.3359], ["Pd", "4i", 0, 0.5, 0.1693], ["Zn", "1a", 0, 0, 0]], "relaxed_in": "r²SCAN", "starting_structure": "a calculated one from the Alexandria database"}, "ground_state": {"method": "r²SCAN", "program": "dft", "energy_above_hull_meV_per_atom": 10, "magnetic_order": "none"}, "notes_on_the_results": {"notes": ["The free electrons' plasma energy is 2.23 eV (2.4 across c and 2.0 along c). The plasmon is given for light polarised across c, where the crystal conducts best. That polarisation's ε₁ first rises through zero at 0.31 eV, but with an ε₂ of 28 that is too damped to count as a plasmon. The lowest zero that is sharp, or has little loss, is the plasmon at 21.81 eV.", "Up to 8 eV, the mean ε₂ of the transitions between bands has a local peak of 45 at 1.5 eV. For light polarised across c, the ε₂ of the transitions between bands is already over 1 at 0.3 eV, the lowest energy that is looked at, so no onset is given. A clear window, in which it stays under 1 just above the plasmon, is looked for only where the plasmon lies under 5 eV.", "At 633 nm, depending on the polarisation, it reflects 62% across c and 58% along c, a contrast of 3 points by the unrounded values.", "The absorption of a small sphere of it in water has no strong, clear peak between 0.5 and 5 eV, but rises to 73 μm² per μm³ by 5 eV. The sphere's plasmon needs ε₁ near −3.5 and a small ε₂.", "From 2.19 eV to 2.33 eV, ε₁ is negative for one polarisation and positive for another. But to count as hyperbolic it has to be larger in size than ε₂ in both, and no such range is 0.05 eV wide. Within that stretch it comes nearest at 2.28 eV, where ε is −4.1 + 38i across c and 6.0 + 47i along c."]}, "run_times": {"this_property": ["r²SCAN single point with independent-particle optics (12 atoms, 324 k-points, 162-point k-mesh for the optics, 212 bands, k·p interpolation between the k-points): 3.5 min on 4 vCPUs (AMD EPYC)."]}}